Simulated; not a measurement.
{"formula": "CdGa4P4S", "space_group": "R3m", "property": "surface energy and band edges", "of": {"face": "(1 1 -2 0)", "termination": "CdGa4P4S, with CdGa4P4S at 1.94 Å beneath it as cut"}, "method": {"name": "r²SCAN on a slab, with HSE06 for the band edges that are marked so", "program": "dft", "known_error": "In our tests on ten faces, ionisation energies were on average 0.4 eV off in HSE06 and 0.8 in r²SCAN, and up to 1.1 and 1.7 too low (MgO), and seven faces' affinities 0.3 and 0.4 eV off on average, and up to 0.9 and 1.2; the surface energy is untested."}, "notes": ["The band edges are the crystal's own, and leave out the face's states in the gap.", "The cut breaks 7.4 Ga–P (2.36 to 2.37 Å) and 1.8 Cd–S (2.54 Å) bonds per nm², for the two new faces together.", "The slab is bare and stoichiometric. A learned potential (PET-OMat) chose its cut and starting positions, from which r²SCAN relaxed it, with its middle held. A reconstruction may have been missed.", "The remaining notes are on the crystal's structure and ground state.", "The gap in r²SCAN is typically 20 to 30% too narrow, by our tests."], "structure": {"cell": {"a": 3.885, "c": 48.454}, "sites": [["Cd", "3a", 0, 0, 0], ["Ga", "3a", 0, 0, 0.1969], ["Ga", "3a", 0, 0, 0.4007], ["Ga", "3a", 0, 0, 0.5947], ["Ga", "3a", 0, 0, 0.7988], ["P", "3a", 0, 0, 0.0516], ["P", "3a", 0, 0, 0.2459], ["P", "3a", 0, 0, 0.4497], ["P", "3a", 0, 0, 0.8478], ["S", "3a", 0, 0, 0.6421]], "relaxed_in": "r²SCAN", "starting_structure": "a calculated one, made by putting other elements into a structure from the Materials Project or the Crystallography Open Database and relaxing it with the learned potential PET-OMat", "slab": {"atoms": 90, "thickness_A": 17.5, "surface_cell": {"a": 6.73, "b": 16.31, "gamma": 82.1}}}, "values": {"surface_energy_J_per_m2": 0.78, "ionisation_energy_eV": 5.53, "electron_affinity_eV": 3.62, "ionisation_energy_hse06_eV": 5.77, "electron_affinity_hse06_eV": 3.41, "gap_at_face_eV": 1.51, "empty_surface_states_below_conduction_bottom_eV": 0.4, "tensile_surface_stress_averaged_over_directions_N_per_m": 0.6, "outer_atoms_move_out_from_slab_middle_A": {"P": 0.16, "Ga": -0.46, "S": 0.39, "Cd": -0.16}}, "ground_state": {"method": "r²SCAN", "program": "dft", "energy_above_hull_meV_per_atom": 21, "magnetic_order": "none"}, "run_times": {"this_property": ["The learned potential PET-OMat, first guess at the structure, which DFT may not use (10 atoms): 8 s on 4 vCPUs (AMD EPYC).", "The learned potential PET-OMat, screening and relaxations of candidate slabs, 5 runs (at most 128 atoms): from 33 s (1 face) to 3.9 min (14 faces) on 16 vCPUs, summing to 8.2 min.", "r²SCAN relaxation in a fixed cell (60 atoms, 3 k-points, cell with vacuum, 4 steps): 63 s on 4 vCPUs (AMD EPYC 9R45).", "r²SCAN relaxation in a fixed cell, 5 runs (cell with vacuum): from 52 s (60 atoms, 5 k-points, 4 steps) to 2.3 min (120 atoms, 3 k-points, 7 steps) on 16 vCPUs (AMD EPYC), summing to 7.2 min.", "r²SCAN single point, 7 runs: from 10 s (10 atoms, 78 k-points) to 1.8 min (60 atoms, 6 k-points, cell with vacuum) on 4 vCPUs, summing to 4.7 min.", "r²SCAN single point, 25 runs: from 23 s (60 atoms, 4 k-points, cell with vacuum) to 11 min (120 atoms, 28 k-points, cell with vacuum) on 16 vCPUs (AMD EPYC), summing to 80 min.", "r²SCAN single point with band energies, 3 runs (6 k-points, cell with vacuum): from 2.9 min (90 atoms, bands at 15 k-points) to 7.2 min (120 atoms, bands at 17 k-points) on 16 vCPUs (AMD EPYC), summing to 13 min.", "r²SCAN single point with band energies (10 atoms, 49 k-points, bands at 1 k-point): 7 s on 4 vCPUs (AMD EPYC).", "HSE06 single point with band energies (10 atoms, 49 k-points, bands at 1 k-point): 28 s on 16 vCPUs (AMD EPYC).", "HSE06 single point, 3 runs (cell with vacuum): from 14 min (60 atoms, 2 k-points) to 44 min (80 atoms, 2 k-points) on 16 vCPUs (AMD EPYC), summing to 1.7 h.", "Together these used 56 vCPU-hours.", "These runs were for 9 cuts of its faces together."]}}